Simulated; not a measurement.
{"film": "amorphous In–Ga–Zn oxide (In:Ga:Zn = 2:3:1)", "defect": "one H in an oxygen vacancy", "method": "Plane-wave PAW DFT in VASP 6.6.1, with the potentials In_d, Ga_d_GW, Zn, O and H, at 450 eV, in a periodic amorphous cell of about 72 metal atoms, made self-consistent at the one k-point (¼, ¼, ¼). Each run begins with a rough one in PBEsol, which in a charged cell gives a BRMIX warning, as it starts from neutral atoms. Every run is a single point at a structure that r²SCAN relaxed in our DFT code, in a cell that a learned potential had quenched. A defect's structure is a minimum from a search about one site. It needn't be the lowest there, nor its charge the stable one. The cell has one defect for about 100 O, and a uniform background cancels any charge. Its O are matched to the perfect film's by the least movement, which also names any vacant site, and a distance from the defect is from the nearest of that site and its H. r²SCAN and LAK are meta-GGAs, and HSE06 is a screened hybrid. A shift is a core electron's binding energy, as XPS sees it, less its element's mean in the perfect cell. An initial-state shift has no hole, and is that of the depth of r²SCAN's 1s level, for the metals too. A shift with the hole comes from the cost in total energy of taking an electron from one atom's O 1s, In 3d, Ga 2p or Zn 2p shell and out of the cell, while the valence electrons relax, without spin, and the atoms and the other core electrons are held. That cost less the 1s level's depth is set against its mean over eight O, or two atoms of that metal, drawn at random from the perfect cell, and the difference is added to the initial-state shift. A defect's cell is aligned with the perfect one on the levels of the half of the atoms that lie furthest from the defect. The atoms described are any hydroxyl's O, the nearest metal to any H on metal and, where electrons are trapped, the nearby metal or pair of metals whose spheres gain most s electrons in r²SCAN. Beside an H, those must also match the metals that hold the electrons in our DFT code. If that leaves no O or no metal, the most changed one is added, which is that within 4 Å whose 1s level the defect moves most, up or down. In, Ga and Zn count as bonded to O within 2.65, 2.35 and 2.5 Å, and to H within 2.45, 2.2 and 2.25, and H to O within 1.3.", "film's_making": "The film is modelled by 8 cubic, periodic and stoichiometric cells of 174 atoms, with no surface and no hydrogen of their own. A learned potential cooled each from a melt, at 10 K/ps from 1,900 to 700 K, at no pressure. r²SCAN relaxed the cells to zero pressure, though a cube keeps a shear stress of about 1 GPa, and aged them: it put a vacancy (neutral, and +2) or a proton at each O, or a hydride beside each metal atom, relaxed, undid that and relaxed again, and kept any form that was over 0.04 eV lower with no O–O or metal–metal bond. A wider search can still find lower ones. A sputtered or ALD film isn't made so, and its structure may differ.", "known_errors": "An initial-state shift can have the wrong sign beside a defect: in our first 450 or so defects, r²SCAN's hole added 0.4 to 1.0 eV at a hydroxyl, and took 0.3 to 1.0 eV from a metal with trapped electrons, 0.2 ± 0.1 from a hydride's metal and 0.1 ± 0.2 from an O beside a vacancy. Beside a charged defect that was alone, with no free carriers, the shifts would be roughly 0.2 eV higher for each positive charge and lower for each negative one, which can be 100% of them, and that isn't added. The few drawn atoms leave the zero of the shifts with a hole unsure by about 0.04 eV, or 8% of a shift of 0.5 eV. In five defects' cells, a cutoff of 600 eV or four k-points moved r²SCAN's shifts by at most 0.01 eV, or 2% of their mean size. Between gases, such shifts were within about 5% of those of PySCF with all electrons, though each metal had only two or three gases. No larger cell was tried, and no second code has repeated a film.", "lab_check": "Against hydroxyls' measured O 1s shifts in eight crystalline hydroxides and oxyhydroxides, r²SCAN's were 14% (0.16 eV) off on average, mostly too small, which passes our bar of 25%. LAK's and HSE06's were 12% off. In amorphous InGaZnO₄, ZnGa₂O₄ and ZnAl₂O₄, seven separations of O 1s from a metal's line, less the same in that metal's own oxide, were 92% (0.23 eV) off in r²SCAN, which misses that bar, though the sources themselves scatter by 0.1 to 0.3 eV. The shifts of metal–metal bonds in GaSe and InSe had the right sign and were 33% too small, but are too few for a test. No shift at a vacancy or a hydride was checked.", "series": "XPS shifts: single H atoms in oxygen vacancies in amorphous In–Ga–Zn oxide (In:Ga:Zn = 2:3:1)", "cell": {"name": "cell 4, site 168", "atoms_with_no_defect": "In24 Ga36 Zn12 O102", "side_Å": 13.04, "film's_density_g/cm³": 5.81}, "charge": "+1", "hydrogen_is": "H on metal", "metals_about_the_vacant_site_in_the_perfect_film": "In2Ga", "atoms_within_4_Å_of_the_defect_or_described_below,_by_their_numbers_in_this_cell,_xyz_in_Å": "the vacant site: -0.35 0.33 -0.17; H 173: 0.00 0.00 0.00; Ga 50: -0.76 -1.49 -0.03; In 21: 1.00 1.34 0.73; O 170: -1.83 1.59 0.99; In 7: -2.64 1.18 -0.90; O 126: -2.32 -1.13 -0.88; O 140: 0.48 -2.50 -0.78; O 114: 1.23 2.31 -1.13; O 141: -1.30 -1.74 1.77; O 72: -1.41 1.58 -2.47; Ga 30: 0.43 1.53 -2.64; O 100: 2.65 0.25 1.35; Zn 64: -2.16 0.17 2.26; O 82: 0.84 -0.19 -3.14; Zn 61: 1.64 -1.76 -2.20; O 148: 3.14 -0.99 -1.31; O 104: -0.67 0.59 3.47; O 81: 1.54 2.53 2.24; Ga 42: 3.78 -0.82 0.36; In 16: 0.13 -1.28 3.74", "atoms": [{"line": "O 1s of atom 170", "is": "the most changed O within 4 Å", "neighbours_(and_how_many_O_each_metal_has)": "Zn at 1.93 Å (4 O), In at 2.10 Å (5 O), In at 2.16 Å (5 O)", "from_the_defect_Å": 2.26, "in_the_perfect_film": "Zn at 1.88 Å (4 O), In at 2.07 Å (5 O), In at 2.09 Å (6 O)", "moved_from_there_Å": 0.64, "initial-state_shift_in_r²SCAN_eV": 0.57, "of_which_the_change_from_the_perfect_film_eV": 0.94, "shift_with_the_hole_eV": {"r²SCAN": 0.23, "LAK": 0.25, "HSE06": 0.24}}, {"line": "Ga 2p of atom 50", "is": "the nearest metal to an H on metal", "neighbours": "O at 1.78, 1.81 and 1.90 Å; H at 1.67 Å; nearest metal Ga at 3.09 Å", "from_the_defect_Å": 1.67, "in_the_perfect_film": "O at 1.79, 1.82, 1.83 and 1.95 Å; nearest metal Ga at 3.13 Å", "moved_from_there_Å": 0.06, "initial-state_shift_in_r²SCAN_eV": 0.71, "of_which_the_change_from_the_perfect_film_eV": 0.84, "shift_with_the_hole_eV": {"r²SCAN": 0.53, "LAK": 0.49, "HSE06": 0.57}}], "other_atoms_within_4_Å": {"columns": "the atom (and its neighbours), its distance from the defect in Å, its initial-state shift in r²SCAN, and the change in that from the perfect film, in eV", "rows": ["In 21 (3 O and 1 H, was 4 O) 1.82 0.71 0.73", "In 7 (5 O, was 6 O) 2.55 0.18 0.36", "O 126 (InGa2) 2.56 0.26 0.55", "O 140 (GaZn2) 2.67 0.14 0.21", "O 114 (InGa2) 2.71 0.79 0.29", "O 141 (InGa2Zn) 2.80 1.22 0.17", "O 72 (InGaZn) 2.83 -0.08 0.27", "Ga 30 (4 O) 2.85 0.07 0.13", "O 100 (In2Ga) 2.99 -0.28 -0.02", "Zn 64 (4 O) 3.03 0.60 0.47", "O 82 (Ga2Zn) 3.24 0.14 0.10", "Zn 61 (4 O) 3.26 -0.34 0.05", "O 148 (GaZn2) 3.54 -0.67 -0.03", "O 104 (InGaZn) 3.59 0.08 0.14", "O 81 (In3) 3.71 -0.32 0.08", "Ga 42 (4 O) 3.89 -0.52 -0.01", "In 16 (5 O) 3.95 0.21 0.02"]}, "initial-state_shifts_in_r²SCAN_of_the_cell's_101_O": {"mean_change_from_the_perfect_film_of_the_11_within_4_Å_eV": 0.24, "greatest_eV": {"here": 1.22, "at_the_same_sites_in_the_perfect_film": 1.05}, "number_over_+0.8_eV": {"here": 1, "at_the_same_sites_in_the_perfect_film": 1}}, "rough_addition_to_the_shifts_beside_the_defect_if_it_were_alone,_with_no_background_or_free_carriers,_as_a_point_charge_in_the_film's_calculated_static_permittivity_eV": 0.2, "mean_seconds_for_one_hole_on_16_vCPUs,_with_the_last_two_starting_from_r²SCAN's_orbitals": {"the start in PBEsol": 244, "r²SCAN": 362, "LAK": 482, "HSE06": 2314}, "run_times": ["r²SCAN ground state, with core levels and field gradients, in VASP, 2 runs (174 atoms): 542 to 665 s each on 16 vCPUs (Intel Xeon).", "single points with a core hole in r²SCAN, then LAK, then HSE06, in VASP, 2 runs (174 atoms): 3,361 to 3,446 s each on 16 vCPUs (AMD EPYC, Intel Xeon).", "LAK ground state, with core levels and field gradients, in VASP (174 atoms): 841 s on 16 vCPUs (AMD EPYC).", "HSE06 ground state, with core levels and field gradients, in VASP (174 atoms): 3,466 s on 16 vCPUs (AMD EPYC)."]}